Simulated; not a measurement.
{"material": "amorphous Hf₀.₉La₀.₁O₁.₉₅ on Si₃Ge", "family": "amorphous insulators on silicon, germanium and other cubic channels", "design": {"channel": "Si3Ge", "host": "Hf", "guest": "La", "share": 0.1, "nitrogen": 0}, "what": "one periodic stack of amorphous Hf₀.₉La₀.₁O₁.₉₅ and Si₃Ge(001), with two interfaces", "formula": "Hf34La4Ge24O90Si64", "method": "A stack is periodic, with two abrupt interfaces on Si₃Ge(001), and has no native oxide, interlayer, hydrogen or fixed charge. The insulator has just enough extra anions to take the electrons of the faces' cut bonds. The channel is an unstrained, ordered cell of eight atoms, and not a random alloy. The insulator was melted and quenched between the faces by the learned potential PET-MAD, with every mass set to 25 u, under restraints that keep the channel whole, its back bonds free of anions, the anions apart and the film unpolarised. Then r²SCAN relaxed it for up to about eight steps at one k-point, with the channel's inner planes held, and lined up the two sides by the potentials at their atoms. The insulator's edges are medians over 6 cells of the glass alone, which PET-MAD quenched and r²SCAN relaxed. They are from PBE0 with 1/ε∞ of exact exchange, in one snapshot of PET-MAD's zero-point and 300 K vibrations. The channel's edges are HSE06's at r²SCAN's lattice, with the valence edge raised as spin–orbit coupling raises r²SCAN's. The code is our DFT code, but for the channel's lattice and spin–orbit shift and the glass's ε∞, which are VASP's.", "check_against_measurements": {"summary": "This method failed its check, against internal photoemission from one group on 12 channels and photoemission from seven groups on silicon. Between channels, a change in the insulator's conduction edge over the channel's valence edge was 0.68 eV off (root mean square), where 0.5 was allowed and predicting no change gives 0.70. A change of insulator was 0.69 eV off for electrons, against 0.64, and 0.87 for holes, against 0.92. Without silica, both were about twice as far off as predicting no change. Against internal photoemission, the conduction edges of insulators other than silica lay 0.5 eV too low on silicon, on average, and 0.5 eV too high on germanium. Barriers for holes were 0.7 eV too high on average, and Al₂O₃'s and HfO₂'s on silicon 0.9 to 2.3 eV too high. Nine of the alloy channels weren't compared, SiGe among them. The channel's gap, which the barrier for electrons subtracts, is unchecked, as are the density, the permittivity and the bonds.", "properties": {}}, "caveats": ["The potential feels no long-range field, and it sets where the ions near the interface end up, and so the interface's dipole. Melting eight pairs again in r²SCAN moved their mean barriers by up to 0.7 eV, and the standard errors leave that out.", "A stack has a gap if r²SCAN gives it over 0.3 eV at its one k-point. The others are averaged in, and the mean is unsound if they are the majority.", "By our own rule, a cell is partly crystallised if its cations' strongest Bragg peak is over half a perfect crystal's. Glassy ones have 0.15 to 0.4 of it, and some lie between.", "The hybrid's gaps of these glasses can miss those of real films by about 2 eV either way. Silica's is 9.9 eV against a measured 8.9 (Afanas'ev and Stesmans, 2000)."], "against_photoemission": "This very pair wasn't compared. In the check's HfO₂ on Si, the insulator's conduction edge over the channel's valence edge is 0.65 eV below the median of 3 series of measurements (whose values span 0.1 eV), and the barrier for holes is 1.12 eV above the median of 6 series of measurements (whose values span 0.6 eV). In the check's Hf₀.₉Si₀.₁O₂ on Si, the insulator's conduction edge over the channel's valence edge is 0.25 eV below one group's measured value, and the barrier for holes is 0.63 eV above one group's measured value. This design may miss by another amount.", "this_stack": {"electron_barrier_ev": 1.552, "hole_barrier_ev": 3.609, "r2scan_gap_at_one_k_point_ev": 1.125}, "mean_of_all_stacks": {"electron_barrier_ev": 1.855, "hole_barrier_ev": 3.307, "percent_with_a_gap": 100.0}, "partly_crystallised": false, "strongest_bragg_peak_of_the_cations": 0.314, "mean_atom_of_the_channel_faces": {"bonds_to_insulator_anions": 2.0, "bonds_to_insulator_cations": 0.0, "bonds_along_the_face": 0.0, "share_with_under_four_bonds": 0.0}, "largest_force_left_ev_angstrom": 0.127, "quench_ps": 13.8, "structure_from_learned_potential": {"lattice_angstrom": [[10.99, 0.0, 0.0], [0.0, 10.99, 0.0], [0.0, 0.0, 30.51]], "sites_fractional": [["Si", 0.9776, 0.9841, 0.453], ["Si", 0.2794, 0.2693, 0.4518], ["Si", 0.0169, 0.5078, 0.4575], ["Si", 0.2234, 0.7137, 0.4553], ["Si", 0.5147, 0.0191, 0.4471], ["Si", 0.7207, 0.2258, 0.456], ["Si", 0.4751, 0.4799, 0.4488], ["Si", 0.7825, 0.7741, 0.4485], ["Ge", 0.1232, 0.3695, 0.4098], ["Si", 0.3785, 0.1303, 0.4041], ["Ge", 0.1222, 0.8681, 0.4104], ["Si", 0.3683, 0.6231, 0.4063], ["Ge", 0.6233, 0.3706, 0.4077], ["Si", 0.8699, 0.1258, 0.4092], ["Ge", 0.6298, 0.8748, 0.4058], ["Si", 0.886, 0.6236, 0.4081], ["Si", 0.9965, 0.2484, 0.3629], ["Ge", 0.2484, 0.9977, 0.3624], ["Si", 0.0016, 0.7488, 0.3607], ["Ge", 0.2462, 0.4969, 0.3605], ["Si", 0.5015, 0.2507, 0.3592], ["Ge", 0.7518, 0.0031, 0.3597], ["Si", 0.4975, 0.7488, 0.362], ["Ge", 0.7532, 0.5014, 0.3627], ["Si", 0.1236, 0.1264, 0.3152], ["Si", 0.3764, 0.3736, 0.3152], ["Si", 0.1236, 0.6264, 0.3152], ["Si", 0.3764, 0.8736, 0.3152], ["Si", 0.6236, 0.1264, 0.3152], ["Si", 0.8764, 0.3736, 0.3152], ["Si", 0.6236, 0.6264, 0.3152], ["Si", 0.8764, 0.8736, 0.3152], ["Si", 0.9986, 0.0014, 0.2711], ["Si", 0.2514, 0.2486, 0.2711], ["Si", 0.9986, 0.5014, 0.2711], ["Si", 0.2514, 0.7486, 0.2711], ["Si", 0.4986, 0.0014, 0.2711], ["Si", 0.7514, 0.2486, 0.2711], ["Si", 0.4986, 0.5014, 0.2711], ["Si", 0.7514, 0.7486, 0.2711], ["Ge", 0.1236, 0.3736, 0.2261], ["Si", 0.3764, 0.1264, 0.2261], ["Ge", 0.1236, 0.8736, 0.2261], ["Si", 0.3764, 0.6264, 0.2261], ["Ge", 0.6236, 0.3736, 0.2261], ["Si", 0.8764, 0.1264, 0.2261], ["Ge", 0.6236, 0.8736, 0.2261], ["Si", 0.8764, 0.6264, 0.2261], ["Si", 0.9986, 0.2486, 0.1801], ["Ge", 0.2514, 0.0014, 0.1801], ["Si", 0.9986, 0.7486, 0.1801], ["Ge", 0.2514, 0.5014, 0.1801], ["Si", 0.4986, 0.2486, 0.1801], ["Ge", 0.7514, 0.0014, 0.1801], ["Si", 0.4986, 0.7486, 0.1801], ["Ge", 0.7514, 0.5014, 0.1801], ["Si", 0.1236, 0.1264, 0.1351], ["Si", 0.3764, 0.3736, 0.1351], ["Si", 0.1236, 0.6264, 0.1351], ["Si", 0.3764, 0.8736, 0.1351], ["Si", 0.6236, 0.1264, 0.1351], ["Si", 0.8764, 0.3736, 0.1351], ["Si", 0.6236, 0.6264, 0.1351], ["Si", 0.8764, 0.8736, 0.1351], ["Si", 0.9971, 0.0002, 0.0915], ["Si", 0.2537, 0.2473, 0.0922], ["Si", 0.9942, 0.5025, 0.0903], ["Si", 0.2512, 0.7523, 0.0901], ["Si", 0.4991, 0.9977, 0.0912], ["Si", 0.7468, 0.2551, 0.0902], ["Si", 0.5007, 0.4999, 0.0896], ["Si", 0.7563, 0.7452, 0.0899], ["Ge", 0.1191, 0.3665, 0.0497], ["Si", 0.3761, 0.1236, 0.0472], ["Ge", 0.1159, 0.8723, 0.0452], ["Si", 0.3864, 0.6358, 0.0459], ["Ge", 0.6148, 0.3678, 0.041], ["Si", 0.876, 0.1307, 0.0488], ["Ge", 0.6246, 0.8683, 0.0472], ["Si", 0.8756, 0.6232, 0.0408], ["Si", 0.018, 0.2254, 0.0034], ["Ge", 0.2304, 0.0178, 0.0014], ["Si", 0.0197, 0.7311, 0.9969], ["Ge", 0.2376, 0.5133, 0.0099], ["Si", 0.504, 0.2212, 0.9968], ["Ge", 0.7285, 0.0243, 0.0052], ["Si", 0.5279, 0.7355, 0.9971], ["Ge", 0.7292, 0.5091, 0.9932], ["Hf", 0.613, 0.1573, 0.5463], ["O", 0.2321, 0.1669, 0.6044], ["O", 0.2558, 0.5026, 0.8699], ["O", 0.3415, 0.8749, 0.7426], ["O", 0.0141, 0.2198, 0.5729], ["O", 0.2871, 0.3643, 0.7523], ["O", 0.3175, 0.096, 0.7911], ["O", 0.2597, 0.4751, 0.9545], ["O", 0.7504, 0.4636, 0.9371], ["O", 0.0985, 0.9857, 0.8417], ["O", 0.7909, 0.9814, 0.954], ["O", 0.8761, 0.8804, 0.466], ["Hf", 0.4541, 0.8885, 0.6869], ["O", 0.6935, 0.0063, 0.5523], ["O", 0.03, 0.7029, 0.609], ["Hf", 0.3337, 0.3657, 0.9087], ["Hf", 0.7436, 0.1225, 0.6497], ["Hf", 0.9032, 0.2069, 0.8038], ["O", 0.3885, 0.7001, 0.6898], ["Hf", 0.7645, 0.0305, 0.8946], ["O", 0.7426, 0.2494, 0.5906], ["O", 0.3329, 0.9338, 0.6342], ["O", 0.1333, 0.6325, 0.9925], ["O", 0.3854, 0.8244, 0.865], ["O", 0.4488, 0.0527, 0.5632], ["Hf", 0.3752, 0.8776, 0.5392], ["O", 0.0183, 0.4437, 0.6851], ["Hf", 0.225, 0.7296, 0.7344], ["O", 0.7511, 0.4662, 0.7388], ["O", 0.8861, 0.1569, 0.8761], ["O", 0.7269, 0.7082, 0.4906], ["O", 0.3525, 0.0669, 0.8712], ["Hf", 0.3341, 0.1887, 0.7321], ["Hf", 0.8917, 0.3578, 0.5546], ["O", 0.896, 0.0281, 0.7876], ["O", 0.7662, 0.4924, 0.6487], ["Hf", 0.3734, 0.4613, 0.6955], ["O", 0.5238, 0.5324, 0.5812], ["O", 0.1434, 0.7508, 0.6734], ["O", 0.5257, 0.5139, 0.6607], ["Hf", 0.9624, 0.5423, 0.8358], ["O", 0.9497, 0.2924, 0.9631], ["O", 0.4456, 0.9483, 0.4854], ["O", 0.6177, 0.6266, 0.9825], ["Hf", 0.7127, 0.9891, 0.7641], ["O", 0.4844, 0.4648, 0.8995], ["O", 0.6098, 0.123, 0.9828], ["Hf", 0.101, 0.3764, 0.7441], ["O", 0.9231, 0.2981, 0.7468], ["O", 0.1191, 0.1305, 0.9851], ["O", 0.4108, 0.0703, 0.6924], ["Hf", 0.478, 0.137, 0.8284], ["O", 0.7148, 0.1836, 0.7919], ["Hf", 0.4251, 0.8269, 0.801], ["O", 0.7534, 0.2628, 0.5073], ["O", 0.0289, 0.0494, 0.4969], ["Hf", 0.6317, 0.3513, 0.768], ["O", 0.9595, 0.4377, 0.5004], ["Hf", 0.6652, 0.8834, 0.5988], ["La", 0.9297, 0.8753, 0.6911], ["Hf", 0.8431, 0.3721, 0.6915], ["O", 0.5818, 0.0307, 0.6371], ["O", 0.2044, 0.5467, 0.7129], ["O", 0.1553, 0.2552, 0.8929], ["O", 0.538, 0.5386, 0.4912], ["Hf", 0.4298, 0.9404, 0.9116], ["O", 0.6031, 0.8784, 0.7243], ["Hf", 0.6326, 0.6254, 0.5358], ["O", 0.5233, 0.773, 0.5589], ["O", 0.678, 0.2844, 0.6771], ["O", 0.6102, 0.4147, 0.8266], ["O", 0.4878, 0.8177, 0.9563], ["Hf", 0.9851, 0.8736, 0.8123], ["O", 0.7994, 0.8207, 0.7746], ["Hf", 0.986, 0.3147, 0.9004], ["O", 0.504, 0.4763, 0.7445], ["La", 0.3873, 0.4909, 0.8141], ["O", 0.0692, 0.9919, 0.6437], ["O", 0.3062, 0.6839, 0.7913], ["O", 0.5611, 0.7106, 0.7944], ["O", 0.3842, 0.2919, 0.6745], ["O", 0.8963, 0.3637, 0.8423], ["O", 0.0628, 0.5058, 0.785], ["Hf", 0.1748, 0.8522, 0.6148], ["O", 0.2961, 0.7375, 0.5878], ["Hf", 0.1974, 0.1339, 0.8417], ["O", 0.0179, 0.7166, 0.8459], ["O", 0.2011, 0.9504, 0.5573], ["Hf", 0.1189, 0.5689, 0.6482], ["O", 0.2898, 0.9688, 0.9508], ["O", 0.515, 0.2602, 0.5945], ["O", 0.5542, 0.972, 0.8038], ["Hf", 0.6235, 0.4034, 0.6158], ["O", 0.1215, 0.6102, 0.4707], ["O", 0.3785, 0.3748, 0.4653], ["La", 0.6467, 0.646, 0.7115], ["O", 0.288, 0.524, 0.6344], ["O", 0.9781, 0.4717, 0.5986], ["Hf", 0.7085, 0.7472, 0.832], ["Hf", 0.6496, 0.51, 0.8852], ["O", 0.5838, 0.0524, 0.886], ["O", 0.4933, 0.2271, 0.7671], ["Hf", 0.4331, 0.6521, 0.6191], ["Hf", 0.1418, 0.12, 0.5406], ["O", 0.7519, 0.729, 0.5793], ["O", 0.8371, 0.7028, 0.6715], ["O", 0.5608, 0.7768, 0.6436], ["O", 0.6036, 0.1284, 0.4732], ["O", 0.7798, 0.0501, 0.7089], ["O", 0.8095, 0.952, 0.6307], ["O", 0.7496, 0.4891, 0.5651], ["O", 0.9091, 0.2176, 0.6576], ["O", 0.6242, 0.6859, 0.8842], ["O", 0.4252, 0.264, 0.9552], ["O", 0.1556, 0.209, 0.7024], ["Hf", 0.8614, 0.6192, 0.6117], ["Hf", 0.4071, 0.1274, 0.6249], ["O", 0.018, 0.496, 0.8964], ["O", 0.0027, 0.7669, 0.947], ["O", 0.2878, 0.7672, 0.4982], ["O", 0.3779, 0.2849, 0.8483], ["O", 0.0935, 0.2361, 0.7997], ["La", 0.1638, 0.6561, 0.91], ["Hf", 0.0817, 0.1698, 0.644], ["O", 0.0707, 0.8194, 0.7571], ["O", 0.808, 0.8905, 0.8575], ["O", 0.2384, 0.2102, 0.4985], ["O", 0.7866, 0.5883, 0.834]]}, "structure_after_r2scan": {"lattice_angstrom": [[10.99, 0.0, 0.0], [0.0, 10.99, 0.0], [0.0, 0.0, 30.51]], "sites_fractional": [["Si", 0.9775, 0.9853, 0.4516], ["Si", 0.281, 0.2708, 0.4501], ["Si", 0.0188, 0.5118, 0.4554], ["Si", 0.2255, 0.7162, 0.4535], ["Si", 0.5156, 0.0208, 0.4457], ["Si", 0.7217, 0.2268, 0.4539], ["Si", 0.4757, 0.4813, 0.4474], ["Si", 0.784, 0.7753, 0.4472], ["Ge", 0.1231, 0.3697, 0.4093], ["Si", 0.3791, 0.1311, 0.4034], ["Ge", 0.1235, 0.8706, 0.4102], ["Si", 0.3697, 0.6248, 0.4058], ["Ge", 0.6242, 0.3729, 0.4071], ["Si", 0.8708, 0.1269, 0.4086], ["Ge", 0.6295, 0.8748, 0.4058], ["Si", 0.8863, 0.6252, 0.4073], ["Si", 0.9971, 0.2488, 0.362], ["Ge", 0.2494, 0.9984, 0.3616], ["Si", 0.0028, 0.75, 0.3603], ["Ge", 0.2473, 0.4978, 0.3601], ["Si", 0.5024, 0.2515, 0.3586], ["Ge", 0.752, 0.0034, 0.3592], ["Si", 0.4978, 0.7493, 0.3613], ["Ge", 0.7543, 0.5027, 0.3617], ["Si", 0.1236, 0.1264, 0.3152], ["Si", 0.3764, 0.3736, 0.3152], ["Si", 0.1236, 0.6264, 0.3152], ["Si", 0.3764, 0.8736, 0.3152], ["Si", 0.6236, 0.1264, 0.3152], ["Si", 0.8764, 0.3736, 0.3152], ["Si", 0.6236, 0.6264, 0.3152], ["Si", 0.8764, 0.8736, 0.3152], ["Si", 0.9986, 0.0014, 0.2711], ["Si", 0.2514, 0.2486, 0.2711], ["Si", 0.9986, 0.5014, 0.2711], ["Si", 0.2514, 0.7486, 0.2711], ["Si", 0.4986, 0.0014, 0.2711], ["Si", 0.7514, 0.2486, 0.2711], ["Si", 0.4986, 0.5014, 0.2711], ["Si", 0.7514, 0.7486, 0.2711], ["Ge", 0.1236, 0.3736, 0.2261], ["Si", 0.3764, 0.1264, 0.2261], ["Ge", 0.1236, 0.8736, 0.2261], ["Si", 0.3764, 0.6264, 0.2261], ["Ge", 0.6236, 0.3736, 0.2261], ["Si", 0.8764, 0.1264, 0.2261], ["Ge", 0.6236, 0.8736, 0.2261], ["Si", 0.8764, 0.6264, 0.2261], ["Si", 0.9986, 0.2486, 0.1801], ["Ge", 0.2514, 0.0014, 0.1801], ["Si", 0.9986, 0.7486, 0.1801], ["Ge", 0.2514, 0.5014, 0.1801], ["Si", 0.4986, 0.2486, 0.1801], ["Ge", 0.7514, 0.0014, 0.1801], ["Si", 0.4986, 0.7486, 0.1801], ["Ge", 0.7514, 0.5014, 0.1801], ["Si", 0.1236, 0.1264, 0.1351], ["Si", 0.3764, 0.3736, 0.1351], ["Si", 0.1236, 0.6264, 0.1351], ["Si", 0.3764, 0.8736, 0.1351], ["Si", 0.6236, 0.1264, 0.1351], ["Si", 0.8764, 0.3736, 0.1351], ["Si", 0.6236, 0.6264, 0.1351], ["Si", 0.8764, 0.8736, 0.1351], ["Si", 0.9965, 0.0007, 0.0913], ["Si", 0.2524, 0.2481, 0.0921], ["Si", 0.9944, 0.5019, 0.0901], ["Si", 0.2508, 0.7526, 0.09], ["Si", 0.498, 0.9987, 0.091], ["Si", 0.7462, 0.2555, 0.0901], ["Si", 0.5003, 0.5012, 0.0892], ["Si", 0.7544, 0.7467, 0.0898], ["Ge", 0.1189, 0.3667, 0.0486], ["Si", 0.3741, 0.1243, 0.0467], ["Ge", 0.1162, 0.8734, 0.0448], ["Si", 0.3854, 0.6368, 0.045], ["Ge", 0.6143, 0.3687, 0.0402], ["Si", 0.8745, 0.1307, 0.0482], ["Ge", 0.6235, 0.8703, 0.0463], ["Si", 0.874, 0.6236, 0.0408], ["Si", 0.0178, 0.2244, 0.003], ["Ge", 0.231, 0.0182, 0.0007], ["Si", 0.018, 0.7307, 0.9981], ["Ge", 0.2374, 0.514, 0.0098], ["Si", 0.5014, 0.2223, 0.9967], ["Ge", 0.7262, 0.027, 0.0044], ["Si", 0.5275, 0.7366, 0.9964], ["Ge", 0.7278, 0.5114, 0.9933], ["Hf", 0.6171, 0.1593, 0.5447], ["O", 0.2355, 0.1698, 0.6029], ["O", 0.2548, 0.506, 0.8688], ["O", 0.3454, 0.8784, 0.7408], ["O", 0.0169, 0.2236, 0.5715], ["O", 0.2915, 0.3684, 0.7511], ["O", 0.3203, 0.0998, 0.7897], ["O", 0.2588, 0.4781, 0.9537], ["O", 0.7485, 0.4636, 0.9369], ["O", 0.1026, 0.9892, 0.8397], ["O", 0.7901, 0.9852, 0.9528], ["O", 0.8766, 0.8817, 0.4651], ["Hf", 0.4579, 0.8921, 0.6852], ["O", 0.6957, 0.0075, 0.5503], ["O", 0.0337, 0.7069, 0.6076], ["Hf", 0.3316, 0.3684, 0.9083], ["Hf", 0.7487, 0.1238, 0.6487], ["Hf", 0.9085, 0.2089, 0.8015], ["O", 0.3929, 0.703, 0.6883], ["Hf", 0.767, 0.0329, 0.8935], ["O", 0.7461, 0.2503, 0.5891], ["O", 0.3375, 0.9353, 0.6323], ["O", 0.1314, 0.6322, 0.9925], ["O", 0.3944, 0.8319, 0.8632], ["O", 0.4519, 0.0554, 0.562], ["Hf", 0.3764, 0.8798, 0.5378], ["O", 0.0228, 0.4464, 0.6829], ["Hf", 0.2294, 0.7329, 0.7333], ["O", 0.7551, 0.4686, 0.7372], ["O", 0.8872, 0.1589, 0.8743], ["O", 0.7283, 0.7091, 0.4893], ["O", 0.3549, 0.0702, 0.8703], ["Hf", 0.3378, 0.1919, 0.731], ["Hf", 0.8941, 0.3609, 0.5527], ["O", 0.9014, 0.0294, 0.7856], ["O", 0.7703, 0.4936, 0.6466], ["Hf", 0.3779, 0.4652, 0.6948], ["O", 0.5262, 0.5344, 0.5803], ["O", 0.1476, 0.7546, 0.6723], ["O", 0.53, 0.5168, 0.6596], ["Hf", 0.9655, 0.5426, 0.835], ["O", 0.9497, 0.2909, 0.9623], ["O", 0.4459, 0.9523, 0.4843], ["O", 0.6171, 0.6282, 0.9808], ["Hf", 0.7172, 0.9911, 0.7632], ["O", 0.4828, 0.4666, 0.8966], ["O", 0.6044, 0.1218, 0.9814], ["Hf", 0.1049, 0.3799, 0.7426], ["O", 0.928, 0.3005, 0.7446], ["O", 0.1179, 0.1291, 0.984], ["O", 0.4129, 0.074, 0.6904], ["Hf", 0.4794, 0.1415, 0.8274], ["O", 0.7215, 0.1872, 0.7883], ["Hf", 0.4309, 0.8308, 0.7993], ["O", 0.7544, 0.2654, 0.5051], ["O", 0.03, 0.0512, 0.4954], ["Hf", 0.6355, 0.3543, 0.7668], ["O", 0.9613, 0.4411, 0.4985], ["Hf", 0.6692, 0.8857, 0.5971], ["La", 0.9342, 0.8761, 0.6908], ["Hf", 0.8475, 0.3747, 0.6897], ["O", 0.5858, 0.034, 0.6353], ["O", 0.2073, 0.5504, 0.7113], ["O", 0.1543, 0.259, 0.8916], ["O", 0.5391, 0.5397, 0.49], ["Hf", 0.4331, 0.9457, 0.9113], ["O", 0.6071, 0.8818, 0.7225], ["Hf", 0.6342, 0.6265, 0.5344], ["O", 0.5245, 0.7745, 0.5575], ["O", 0.6828, 0.2853, 0.6763], ["O", 0.6135, 0.4124, 0.826], ["O", 0.4887, 0.819, 0.955], ["Hf", 0.9893, 0.8758, 0.8109], ["O", 0.805, 0.8219, 0.7732], ["Hf", 0.9848, 0.3156, 0.9], ["O", 0.5084, 0.4807, 0.7438], ["La", 0.3888, 0.4939, 0.8144], ["O", 0.0731, 0.9961, 0.6436], ["O", 0.3129, 0.6869, 0.7895], ["O", 0.568, 0.7155, 0.7927], ["O", 0.3896, 0.2971, 0.6734], ["O", 0.9022, 0.3641, 0.8401], ["O", 0.065, 0.5085, 0.7835], ["Hf", 0.1769, 0.8563, 0.6134], ["O", 0.2978, 0.74, 0.5871], ["Hf", 0.2012, 0.1386, 0.8407], ["O", 0.0172, 0.7186, 0.8447], ["O", 0.2023, 0.9532, 0.556], ["Hf", 0.1235, 0.5727, 0.6469], ["O", 0.29, 0.9699, 0.9495], ["O", 0.5181, 0.2633, 0.5929], ["O", 0.5557, 0.979, 0.8011], ["Hf", 0.6263, 0.406, 0.6144], ["O", 0.1233, 0.6134, 0.469], ["O", 0.3786, 0.3768, 0.464], ["La", 0.6502, 0.649, 0.7109], ["O", 0.2915, 0.5266, 0.6332], ["O", 0.9807, 0.4749, 0.5964], ["Hf", 0.7146, 0.7465, 0.8313], ["Hf", 0.6504, 0.5105, 0.8847], ["O", 0.5876, 0.0568, 0.884], ["O", 0.4965, 0.2307, 0.7658], ["Hf", 0.4358, 0.6549, 0.6176], ["Hf", 0.1423, 0.1227, 0.5388], ["O", 0.7545, 0.7306, 0.578], ["O", 0.8416, 0.7041, 0.6702], ["O", 0.564, 0.7799, 0.6419], ["O", 0.6056, 0.1297, 0.4715], ["O", 0.7837, 0.0493, 0.7074], ["O", 0.8132, 0.954, 0.6288], ["O", 0.7514, 0.4901, 0.5632], ["O", 0.9129, 0.2194, 0.6561], ["O", 0.6264, 0.6864, 0.8824], ["O", 0.4241, 0.2668, 0.9545], ["O", 0.1606, 0.2145, 0.7006], ["Hf", 0.8654, 0.6225, 0.6101], ["Hf", 0.4104, 0.1315, 0.6232], ["O", 0.017, 0.4969, 0.8958], ["O", 0.0004, 0.7665, 0.9479], ["O", 0.2902, 0.7698, 0.4965], ["O", 0.3733, 0.2869, 0.847], ["O", 0.0985, 0.2372, 0.7971], ["La", 0.1592, 0.6583, 0.9114], ["Hf", 0.0862, 0.1738, 0.6425], ["O", 0.0755, 0.8224, 0.7559], ["O", 0.8092, 0.8938, 0.8559], ["O", 0.2389, 0.2116, 0.4969], ["O", 0.7893, 0.5859, 0.8334]]}, "definitions": "The barrier for holes is the channel's valence edge less the insulator's, and that for electrons is the insulator's conduction edge less the channel's. By our own rule, the glass's valence edge passes over one filled level for every 20 anions, which in oxides usually puts it 0.2 to 0.7 eV under the highest, and with nitrogen can put it further. Its conduction edge passes over up to as many empty levels that are spread over fewer than ten atoms.", "run_times": ["r²SCAN and HSE06 on the channel's crystal in our DFT code (8 atoms): 120 s on 16 vCPUs (Intel Xeon).", "melt, quench and vibrations of the glass with PET-MAD, 6 runs (106 atoms): 1,339 to 1,938 s each on 4 vCPUs (AMD EPYC).", "r²SCAN relaxation of the glass in our DFT code, 6 runs (106 atoms): 173 to 441 s each on 16 vCPUs (AMD EPYC, Intel Xeon).", "levels of the glass in our DFT code, once with HSE06 and twice with dielectric-dependent PBE0, 6 runs (106 atoms): 516 to 2,639 s each on 16 vCPUs (AMD EPYC, Intel Xeon).", "melt and quench of the insulator on the channel with PET-MAD, 10 runs (216 atoms): 539 to 1,127 s each on 16 vCPUs (AMD EPYC, Intel Xeon).", "r²SCAN relaxation of the stack in our DFT code, 10 runs (216 atoms): 195 to 488 s each on 16 vCPUs (AMD EPYC, Intel Xeon)."]}